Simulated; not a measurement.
{"formula": "C40H24S2", "space_group": "P-1", "property": "spin–orbit splittings at the band edges", "method": {"name": "r²SCAN with spin–orbit coupling", "program": "dft", "known_error": "In our tests on 11 semiconductors with no atom heavier than tellurium, r²SCAN's split-off energies were typically 5% under the measured ones (in Carrier and Wei, arXiv:cond-mat/0403409), while its gaps are usually too narrow, and its spin splittings have had only one test against measurement (Sakano et al., arXiv:1205.3005)."}, "notes": ["The bands, and so the gap, were made self-consistent with spin–orbit coupling, with no atom moved.", "The crystal has an inversion, which with time reversal keeps every level twofold, so no band's spins are split.", "Coordinates of k are in the reciprocal axes of the conventional cell."], "caution": "The crystal's structure or ground state is in some doubt; see the notes after the results.", "values": {"r²SCAN_gap_without_the_coupling_eV": 0.92, "r²SCAN_gap_with_the_coupling_eV": 0.92, "valence_top_at": "zone-boundary point k = (0, 0, 0.5)", "conduction_bottom_at": "zone-boundary point k = (0, 0, 0.5)", "valence_spin_splitting_meV": 0, "valence_spin_splitting_coefficient_α_eV_Å": 0, "conduction_spin_splitting_meV": 0, "conduction_spin_splitting_coefficient_α_eV_Å": 0}, "measured": ["Measured on C40H24S2 (P-1): optical gap 1.81 eV (film, UV-vis absorption onset)."], "structure": {"cell": {"a": 7.283, "b": 8.545, "c": 11.755, "alpha": 71.64, "beta": 76.07, "gamma": 75.32}, "sites": [["C", "2i", 0.0239, 0.0229, 0.3015], ["C", "2i", 0.0288, 0.8994, 0.1512], ["C", "2i", 0.0571, 0.9698, 0.7981], ["C", "2i", 0.1711, 0.4204, 0.1469], ["C", "2i", 0.1723, 0.8874, 0.3262], ["C", "2i", 0.213, 0.5428, 0.5247], ["C", "2i", 0.2327, 0.3353, 0.2571], ["C", "2i", 0.2309, 0.4048, 0.6257], ["C", "2i", 0.2504, 0.3612, 0.0448], ["C", "2i", 0.2851, 0.8393, 0.4221], ["C", "2i", 0.2908, 0.6803, 0.5147], ["C", "2i", 0.32, 0.4083, 0.7171], ["C", "2i", 0.3732, 0.1889, 0.267], ["C", "2i", 0.3905, 0.2148, 0.0539], ["C", "2i", 0.3901, 0.9344, 0.4502], ["C", "2i", 0.388, 0.6819, 0.6054], ["C", "2i", 0.3972, 0.5463, 0.7087], ["C", "2i", 0.4357, 0.0962, 0.3853], ["C", "2i", 0.4509, 0.129, 0.1644], ["C", "2i", 0.4574, 0.8404, 0.5642], ["H", "2i", -0.004, 0.8732, 0.0749], ["H", "2i", 0.0246, 0.8867, 0.6455], ["H", "2i", 0.0599, 0.5328, 0.1417], ["H", "2i", 0.1411, 0.5434, 0.4539], ["H", "2i", 0.1743, 0.8714, 0.8307], ["H", "2i", 0.1692, 0.3811, 0.3367], ["H", "2i", 0.1761, 0.2944, 0.6335], ["H", "2i", 0.2031, 0.429, 0.9587], ["H", "2i", 0.3306, 0.3007, 0.7962], ["H", "2i", 0.4543, 0.1673, 0.975], ["H", "2i", 0.4419, 0.9864, 0.8278], ["H", "2i", 0.4651, 0.5448, 0.7815], ["S", "2i", 0.2083, 0.7677, 0.2253]], "relaxed_in": "r²SCAN+rVV10", "starting_structure": "a measured one from the Crystallography Open Database"}, "ground_state": {"method": "r²SCAN+rVV10", "program": "dft", "energy_above_hull_meV_per_atom": 191, "magnetic_order": "none"}, "notes_on_the_results": {"notes": ["Without the coupling, neither edge is a threefold level that lies clear of the other bands, so no split-off energy is given.", "The remaining notes are on the crystal's structure and ground state.", "Its volume ends 5% smaller than in the measured structure from which it began. The calculation leaves out thermal and zero-point expansion.", "In our tests on crystals of molecules, so narrow a gap in r²SCAN+rVV10 was typically 25 to 40% narrower than HSE06's, which may itself be too narrow."]}, "run_times": {"this_property": ["r²SCAN single point, 2 runs (66 atoms): 19 s (18 k-points) and 36 s (60 k-points) on 16 vCPUs (Intel Xeon).", "r²SCAN single point with band energies, 2 runs (66 atoms, 48 k-points): 42 s (bands at 129 k-points) and 57 s (bands at 31 k-points) on 16 vCPUs (Intel Xeon).", "r²SCAN+SOC single point with band energies (66 atoms, 24 k-points, with a search for the band edges over many further k-points): 40 s on 16 vCPUs (Intel Xeon).", "Together these used 52 vCPU-minutes."]}}